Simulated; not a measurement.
{"formula": "Ba2CaPdO6", "space_group": "Fm-3m", "property": "plasma frequency and Fermi velocity", "method": {"name": "r²SCAN", "program": "The DFT code and BoltzTraP2 26.3.1", "known_error": "In our tests on 28 metals, its plasma frequencies missed the measured ones by 13% in the median and were mostly too high, most of all in the magnets Fe and FeSn, at 1.7 and 2.6 times the measured."}, "notes": ["BoltzTraP2 interpolated the bands from 8466 irreducible k-points. The sums over the Fermi surface are at 300 K, without spin–orbit coupling. The plasma frequency is Drude's, unscreened. All electrons are taken to have one mean free path λ, which isn't calculated. Correlations that make electrons heavier are left out.", "These are the figures of the magnetic order that is given, and can change much with that order.", "The remaining notes are on the crystal's structure and ground state.", "Without a U, r²SCAN can turn an insulating oxide or halide with moments into a metal.", "r²SCAN can give a metal moments that are too large, or that the real one lacks, and can choose the wrong order."], "structure": {"cell": {"a": 8.362}, "sites": [["Ba", "8c", 0.25, 0.25, 0.25], ["Ca", "4a", 0, 0, 0], ["Pd", "4b", 0.5, 0.5, 0.5], ["O", "24e", 0.2674, 0, 0]], "relaxed_in": "r²SCAN", "starting_structure": "a calculated one from the Open Quantum Materials Database"}, "values": {"plasma_frequency_eV": 1.34, "rms_fermi_velocity_1e5_m_per_s": 1.15, "resistivity_times_mean_free_path_1e-16_ohm_m2": 33.7, "spin_polarisation_of_current_percent": -100}, "ground_state": {"method": "r²SCAN", "program": "dft", "energy_above_hull_meV_per_atom": 91, "magnetic_order": "ferromagnetic"}, "notes_on_the_results": {"notes": ["The mean plasma frequency is 0.00 eV for the majority spin and 1.34 eV for the minority spin, which add in squares. In these sums the two spins have 0.00 and 0.76 states per eV and atom. With one relaxation time, the current's spin polarisation is 100%, in favour of the minority spin.", "The remaining notes are on the crystal's structure and ground state.", "The crystal's relaxation began in space group P2_1/c with 20 atoms in the primitive cell, and ended within 0.03 Å of the higher symmetry of space group Fm-3m."]}, "run_times": {"this_property": ["r²SCAN single point with band energies, 22 runs (10 atoms, 576 k-points, spin-polarised): from 26 s (bands at 150 k-points) to 71 s (bands at 846 k-points) on 16 vCPUs (Intel Xeon), summing to 14 min.", "BoltzTraP2, band interpolation and Boltzmann transport, 4 runs (10 atoms, 11 bands): from 4 s (150 irreducible k-points) to 36 s (2,796 irreducible k-points) on 4 vCPUs (AMD EPYC), summing to 51 s.", "BoltzTraP2, band interpolation and Boltzmann transport (10 atoms, 11 bands, 8,466 irreducible k-points): 2.3 min on 32 vCPUs (AMD EPYC).", "Together these used 5.1 vCPU-hours."]}}